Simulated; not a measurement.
{"formula": "SrSnTeO6", "space_group": "P312", "property": "point defect", "of": {"defect": "Ni on Sn's site"}, "method": {"name": "r²SCAN supercell at one k-point, searched from several starting structures in PBEsol, corrected for its size, and set against HSE06's band edges", "program": "VASP 6.6.1, with our DFT code for the band edges and the permittivity, and pydefect 0.10.1 for the correction", "known_error": "Twenty-nine levels of Ti to Cu, nearly all in tetrahedral semiconductors, were 0.2 eV from measured ones on average, but both in gaps of over 3.5 eV were 0.8 too high; formation energies were 0.5 eV off for Schottky and Frenkel pairs, nearly all in halides, and a like calculation of neutral oxygen vacancies was 0.8 eV off."}, "notes": ["Charges from +2 to −4 were calculated, in a supercell of 72 atoms whose images lie 10.6 Å apart. There, at one mean-value k-point, away from Γ, VASP relaxed 34 defect structures with PBEsol, and then, with r²SCAN, the best at each charge that the defect held. A relaxation stops, often at its first step in the second functional, once it is predicted to gain under 4 meV more in the first or 8 meV in the second, and that gain is counted. One that runs out of steps may have up to 50 meV left. The size correction (after Kumagai and Oba) uses a static permittivity of 7.1 to 9.5 by axis.", "Only the nearest neighbours are listed, so longer bonds may be left out.", "The remaining notes are on the crystal's structure and ground state.", "The gap in r²SCAN is typically 20 to 30% too narrow, by our tests."], "caution": "Some of these results are doubtful; see the notes after them.", "structure": {"cell": {"a": 5.319, "c": 5.368}, "sites": [["Sr", "1a", 0, 0, 0], ["Sn", "1d", "1/3", "2/3", 0.5], ["Te", "1f", "2/3", "1/3", 0.5], ["O", "6l", 0.3847, 0.0186, 0.705]], "relaxed_in": "r²SCAN", "starting_structure": "a calculated one, made by putting other elements into a structure from the Materials Project or the Crystallography Open Database and relaxing it with the learned potential PET-OMat"}, "values": {"stable_charges": null, "transition_levels": null, "formation_energy_with_fermi_level_at_valence_band_top_eV": null, "formation_energy_with_fermi_level_in_mid_gap_eV": null}, "ground_state": {"method": "r²SCAN", "program": "our DFT code", "energy_above_hull_meV_per_atom": 0, "magnetic_order": "none"}, "notes_on_the_results": {"notes": ["The band edges are HSE06's, by our DFT code, 4.6 eV apart. Aligned by the mean electrostatic potential, HSE06's valence-band top lies 0.84 eV below r²SCAN's, and its conduction-band bottom 0.29 eV above r²SCAN's, whose gap is 3.46 eV with the supercell's settings. These values leave out spin–orbit coupling, which hardly changes the ground state's gap. Unless it is said below, a deep level stays put while those edges move, so its depth changes by that edge's shift.", "The defect's levels aren't settled, since at a charge of −4 a run didn't finish or didn't settle.", "The study goes on without counting those runs of the defect, so none of the numbers below is settled. That leaves no calculated state at a charge of −4, though one there may be stable. It may lie far lower, so any formation energy below may be far too high, and any charge beyond those that were calculated is a guess. As the Fermi level rises through the gap, the defect's charge goes from +1 to 0, then −1, then −2. (+1/0) lies 0.73 eV above the valence-band top and 3.86 eV below the conduction-band bottom. (0/−1) lies 2.97 eV above the valence-band top and 1.63 eV below the conduction-band bottom. (−1/−2) lies 3.73 eV above the valence-band top and 0.86 eV below the conduction-band bottom.", "At a charge of −2, with two unpaired electrons and 84% of the atoms' spin on one Ni, it has 6 O at 2.07 Å, where Sn had 6 O at 2.07 Å. At a charge of −1, with one unpaired electron and 76% of the atoms' spin on one Ni, it has 6 O at 1.90 to 2.10 Å, where Sn had 6 O at 2.07 Å. At a charge of 0, it has 6 O at 1.90 Å, where Sn had 6 O at 2.07 Å. At a charge of +1, with one unpaired electron and 31% of the atoms' spin on one Ni and two O, it has 6 O at 1.89 Å, where Sn had 6 O at 2.07 Å.", "Formation energy, not settled: 0.86 eV with the Fermi level in mid-gap (0.13 eV at the valence-band top and −1.63 eV at the conduction-band bottom), under the conditions of growth that favour the defect most, with chemical potentials, counted from the elements at 0 K, of −1.34 eV for Ni and −3.66 eV for Sn, in equilibrium with O₂ gas at 1000 K and 1 bar, solid SrTeO₄ from the Materials Project and solid SrNi₂TeO₆ from our own calculations. Where the energy is below zero, the defect would form until it had moved the Fermi level.", "At a charge of −1 the defect can capture a hole from the valence-band top, which frees 2.97 eV. Its luminescence isn't settled, since its levels aren't, so these numbers are only for information. The atoms then move, by 2.3 amu^½ Å in mass-weighted distance, and give 1.04 eV to phonons, so the emission peaks at 1.93 eV. Of that relaxation, 0.40 eV is the correction for the cell's size, mostly for the ions' polarisation beyond it. The motion and its forces are only those within the cell. By the forces that set off that motion, the phonons' mean energy is 54 meV, and so the Huang–Rhys factor is 19. That makes the band 0.56 eV wide at half its height in the cold, and 0.63 eV at 300 K. The two states' parabolas cross 0.90 eV up, which is the classical barrier to capture without light. Any error in HSE06's gap passes into these energies.", "At a charge of −4 at least one starting structure didn't settle, or rearranged the whole cell, and is left out. Where Ni has a partly filled d or f shell, its levels are less sure, since r²SCAN misplaces such a shell."]}, "run_times": {"this_property": ["Our DFT code, r²SCAN single point (9 atoms, 81 k-points): 8 s on 4 vCPUs (AMD EPYC).", "Our DFT code, HSE06 single point with band energies (9 atoms, 4×4×4 k-mesh, bands at 1 k-point): 14 s on 16 vCPUs (Intel Xeon).", "Our DFT code, r²SCAN single point with band energies (9 atoms, 6×6×6 k-mesh, bands at 4 k-points): 16 s on 4 vCPUs (Intel Xeon Platinum 8259CL).", "Our DFT code, r²SCAN DFPT Γ-point phonons, permittivity and Born charges with their ground state (9 atoms, 81 k-points, further k-points of its own for the field's response): 53 s on 4 vCPUs (Intel Xeon 6975P-C).", "pydefect, finite-size charge corrections, 36 runs: 1 to 4 s each on 4 vCPUs, summing to 85 s.", "Its runs, timed or not, include those on the perfect crystal, and any on an element, but not those behind its hull of competing phases."]}}